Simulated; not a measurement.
{"formula": "Bi2TeSe2", "space_group": "R-3m", "property": "core-level shift in X-ray photoemission", "of": {"line": "Te 3d", "reference": "NiTe₂, in space group 164"}, "method": {"name": "r²SCAN without spin–orbit coupling, with a core electron taken out of one atom in a supercell of 80 atoms, and the valence electrons relaxed (ΔSCF). Our own script subtracts the reference crystal's result", "program": "VASP 6.6.1, with our DFT code and pydefect 0.10.1 for a charged supercell's images", "known_error": "In our tests on 31 lines of mostly covalent crystals with a gap and no oxygen or halogen, it missed the measured shifts by 0.3 eV on average, usually too high, and by about 0.9 in diamond, AlN and ZnS, while in ionic oxides most shifts were about 1 eV too high."}, "notes": ["The hole leaves the supercell charged. The screening part includes a correction of +0.08 eV for its periodic images, with the electrons' permittivity of 13.1 to 21.6 that our DFT code gives in r²SCAN.", "Counted from the valence band's top, as the known error's measurements of such crystals are too, a shift tells as much of that top as of the atom's charge. Counted from the Fermi level, as most spectra are, the line would lie higher by up to that top's real distance from the conduction band. The top is r²SCAN's, whose error differs between kinds of state, so a small shift between two crystals with unlike tops may be the functional's.", "If the valence band's top is mainly of the p states of Te, spin–orbit coupling would raise it, and the shift with it, by tenths of an eV.", "A positive shift is a higher binding energy than the reference's. The initial-state part is from the level's depth in the ground state, and the screening part is positive where the hole is screened less well than in the reference. Satellites, vibrations and surfaces are left out.", "The level's depth is from the crystal's own cell, and the screening part from two runs of the supercell with the same settings, with the hole and without. There the hole's atom is a species of its own, and the others may have softer PAW files.", "The reference was calculated at its measured structure.", "The remaining notes are on the crystal's structure and ground state.", "The ground state's two gaps alone don't show whether spin–orbit coupling has inverted the bands.", "Without spin–orbit coupling, the gap in r²SCAN+rVV10 of a compound of Pb, Bi or Po can be far wider than the real one, as it is in PbTe and Bi₂Te₃.", "With spin–orbit coupling a gap in r²SCAN+rVV10 is usually too narrow, unless the bands are inverted, so it needn't be nearer the real one than the gap without."], "caution": "The crystal's structure or ground state is in some doubt; see the notes after the results.", "values": {"binding_energy_from_the_valence_band_top_eV": 571.76, "binding_energy_shift_eV": -0.86, "initial_state_part_eV": -1.34, "screening_part_eV": 0.48, "counted_from": "the valence band's top", "reference_counted_from": "the Fermi level"}, "structure": {"cell": {"a": 4.236, "c": 29.873}, "sites": [["Bi", "6c", 0, 0, 0.4043], ["Te", "3a", 0, 0, 0], ["Se", "6c", 0, 0, 0.2122]], "relaxed_in": "r²SCAN+rVV10", "starting_structure": "a calculated one from the Materials Project"}, "ground_state": {"method": "r²SCAN+rVV10", "program": "our DFT code", "energy_above_hull_meV_per_atom": 41, "magnetic_order": "none"}, "notes_on_the_results": {"notes": ["The remaining notes are on the crystal's structure and ground state.", "Another structure of this formula, one from the Materials Project in space group R3m, lies 40 meV per atom below the crystal."]}, "run_times": {"this_property": ["Our DFT code, r²SCAN DFPT permittivity and Born charges with their ground state (5 atoms, 338 k-points, 1,352-point k-mesh for the density and further k-points of its own for the field's response): 37 s on 16 vCPUs (AMD EPYC).", "pydefect, image-charge correction: 2 s on 4 vCPUs (AMD EPYC).", "Its runs, timed or not, include those on its reference."]}}